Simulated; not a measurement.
{"material": "K₀.₅Na₀.₅TaO₃/Sr₀.₅Pb₀.₅Zr₀.₅Ti₀.₅O₃ on PbTiO₃(001)", "family": "junctions of perovskite oxides", "design": {"substrate": "PbTiO3", "face": "001", "first": "K0.5Na0.5TaO3", "second": "Sr0.5Pb0.5Zr0.5Ti0.5O3"}, "junction": "K₀.₅Na₀.₅TaO₃/Sr₀.₅Pb₀.₅Zr₀.₅Ti₀.₅O₃ on PbTiO₃(001)", "structure": "perovskite", "substrate": "PbTiO₃", "face": "(001)", "method": {"program": "dft", "version": "0.2.0 for most permittivities and relaxations of superlattices", "settings": "PAW at 520 eV. Each layer is relaxed in r²SCAN as a strained bulk crystal. Its band edges are those of a dielectric-dependent hybrid, which is PBE0 with its share of exact exchange set once to the inverse of the layer's electronic permittivity in r²SCAN. r²SCAN adds the shifts from a finer k-mesh and from spin–orbit coupling. The potentials at the atoms of an r²SCAN superlattice line up the two layers, whose middles are held while the interfaces relax, and the barriers are the mean of its two interfaces'."}, "check_against_measurements": {"summary": "The barrier for holes was compared with five measured junctions (Schafranek et al., 2011; Treske et al., 2015; Baniecki et al., 2017; Kim et al., 2019; Hoffmann et al., 2026), which are too few for a verdict. Two of the five are photoemission values that their authors think 0.3 and 0.4 eV too small, and two more junctions were left out since laboratories disagree. Its mean error was 0.58 eV in a value, more than the measured values' mean size of 0.34 eV, and 0.43 eV in a change between two junctions, which beats predicting no change (0.73 eV) only through one of the five. Two barriers calculated as 1.1 eV were measured as 0.16 and 0.30 eV, and one calculated as −0.54 eV as 0.15 eV. HSE06, which hadn't been chosen beforehand, did better on the same five, with 0.37 eV in a value and 0.16 eV in a change. The barrier for electrons did worse than predicting no change, with a mean error of 1.2 eV on six junctions, whose values were derived from valence offsets and gaps, or from tunnelling fits that their authors call underestimates (Kim et al., 2017 and 2019; Cho et al., 2021). Alloys and the gaps are unchecked.", "properties": {"barrier for holes": {"bar": "missed, with too few cases, an error in a change of 0.43 eV, against a bar of 0.35 and 0.73 for predicting no change, and an error in a value of 0.58 eV, against a bar of 0.17", "least_change_taken_as_resolved": "0.75 eV"}}, "failed": {"barrier for electrons": "an error in a change of 0.83 eV, against a bar of 0.13 and 0.27 for predicting no change"}}, "warnings": "An alloy is one small ordered cell, the interfaces are undoped, and the atoms don't vibrate. Whether a layer could be grown, or would relax its strain, separate or take another structure, is untested. Each bulk layer keeps a centre of inversion, so a ferroelectric is calculated unpolarised. The superlattice's free planes can polarise. In five junctions with a titanate, barring their moves in the plane changed the r²SCAN line-up by up to 0.05 eV. Relaxed in the DFT code's r²SCAN, eleven alloys' lattice constants lay from 0.1% below to 0.8% above the interpolated ones, so an alloy's strains can be out by that much. Two B cations in equal amounts are in rock-salt order, whose gap may be far from a random alloy's. The layers share an AO plane at one interface and a BO₂ plane at the other, and the barriers are the mean of the two. Those planes leave no charge even where the cations' valences differ, so any electron gas is left out.", "definitions": "The barrier for electrons is the second layer's conduction edge less the first's, and that for holes is the first's valence edge less the second's. Of the four methods, the last is the result, and the only one that the check against measurements speaks of. The substrate only sets the lattice in the plane. Strain is positive under tension, against a lattice that in an alloy is interpolated linearly between calculated ones.", "barriers_from_the_first_layer_into_the_second_eV": {"r²SCAN": {"electrons": 0.437, "holes": -0.815}, "HSE06": {"electrons": 0.584, "holes": -1.085}, "dielectric-dependent hybrid": {"electrons": 0.43, "holes": -1.208}, "that hybrid with spin–orbit coupling": {"electrons": 0.55, "holes": -1.218}}, "calculated_alignment": "staggered (type II)", "layers": [{"material": "K₀.₅Na₀.₅TaO₃", "is_an_ordered_model_of_an_alloy": true, "strains_along_the_cell_vectors_in_the_plane_percent": [-0.05, -0.05], "principal_strains_in_the_plane_percent": [-0.05, -0.05], "strain_along_the_growth_percent": 1.02, "mean_bonds_A": {"Ta–O": 1.975}, "mean_B_O_B_angles_degrees": {"in the plane": 176.0, "across the plane": 176.6}, "electronic_permittivity_r2scan": 4.77, "share_of_exact_exchange": 0.21, "orbitals_of_the_edges_r2scan": {"valence": {"O 2p": 0.999}, "conduction": {"Ta 5d": 0.998}}, "gap_eV": {"r²SCAN": 2.741, "HSE06": 3.699, "dielectric-dependent hybrid": 4.094, "that hybrid with spin–orbit coupling": 3.955}, "structure_before_relaxing_A": {"symbols": ["O", "O", "O", "O", "O", "O", "O", "O", "O", "O", "O", "O", "Ta", "Ta", "Ta", "Ta", "K", "Na", "K", "Na"], "cell": [[5.564, 0.0, 0.0], [0.0, 5.564, 0.0], [0.0, 0.0, 7.875547]], "positions": [[1.2519, 1.5301, -0.196887], [4.0339, 1.2519, 0.196887], [1.5301, 4.3121, -0.196887], [4.3121, 4.0339, 0.196887], [0.278203, 0.0, 1.968887], [2.503797, 2.782, 1.968887], [1.2519, 1.5301, 4.13466], [4.0339, 1.2519, 3.740887], [1.5301, 4.3121, 4.13466], [4.3121, 4.0339, 3.740887], [-0.278203, 0.0, 5.90666], [3.060203, 2.782, 5.90666], [0.0, 0.0, 0.0], [2.782, 2.782, 0.0], [0.0, 0.0, 3.937773], [2.782, 2.782, 3.937773], [2.782, 0.0, 1.968887], [0.0, 2.782, 1.968887], [2.782, 0.0, 5.90666], [0.0, 2.782, 5.90666]]}, "structure_after_relaxing_A": {"symbols": ["O", "O", "O", "O", "O", "O", "O", "O", "O", "O", "O", "O", "Ta", "Ta", "Ta", "Ta", "K", "Na", "K", "Na"], "cell": [[5.564, 0.0, 0.0], [0.0, 5.564, 0.0], [0.0, 0.0, 7.953115]], "positions": [[1.337535, 1.444467, 7.894413], [4.143734, 1.361747, 0.002391], [1.420266, 4.202253, 7.950724], [4.226465, 4.119533, 0.058703], [0.034912, 0.046565, 1.988279], [2.731397, 2.749772, 1.988279], [1.337535, 1.444467, 4.03526], [4.143734, 1.361747, 3.974166], [1.420266, 4.202253, 3.978949], [4.226465, 4.119533, 3.917855], [5.529088, -0.046565, 5.964837], [2.832603, 2.814228, 5.964837], [0.0, -0.0, 0.0], [2.782, 2.782, 0.0], [0.0, -0.0, 3.976558], [2.782, 2.782, 3.976558], [2.785538, -0.003907, 1.988279], [0.006404, 2.775619, 1.988279], [2.778462, 0.003907, 5.964837], [-0.006404, 2.788381, 5.964837]]}}, {"material": "Sr₀.₅Pb₀.₅Zr₀.₅Ti₀.₅O₃", "is_an_ordered_model_of_an_alloy": true, "strains_along_the_cell_vectors_in_the_plane_percent": [-2.15, -2.15], "principal_strains_in_the_plane_percent": [-2.15, -2.15], "strain_along_the_growth_percent": 2.37, "mean_bonds_A": {"Zr–O": 2.082, "Ti–O": 1.961}, "mean_B_O_B_angles_degrees": {"in the plane": 158.5, "across the plane": 177.4}, "electronic_permittivity_r2scan": 5.74, "share_of_exact_exchange": 0.174, "orbitals_of_the_edges_r2scan": {"valence": {"O 2p": 0.752, "Pb 6s": 0.243}, "conduction": {"O 2p": 0.026, "Zr 4d": 0.249, "Ti 3d": 0.711, "Pb 6p": 0.014}}, "gap_eV": {"r²SCAN": 2.363, "HSE06": 3.198, "dielectric-dependent hybrid": 3.316, "that hybrid with spin–orbit coupling": 3.287}, "structure_before_relaxing_A": {"symbols": ["O", "O", "O", "O", "O", "O", "O", "O", "O", "O", "O", "O", "Zr", "Ti", "Ti", "Zr", "Sr", "Pb", "Sr", "Pb"], "cell": [[5.564, 0.0, 0.0], [0.0, 5.564, 0.0], [0.0, 0.0, 8.147341]], "positions": [[1.2519, 1.5301, -0.203664], [4.0339, 1.2519, 0.203664], [1.5301, 4.3121, -0.203664], [4.3121, 4.0339, 0.203664], [0.278227, 0.0, 2.036835], [2.503773, 2.782, 2.036835], [1.5301, 1.2519, 4.277334], [4.3121, 1.5301, 3.870007], [1.2519, 4.0339, 4.277334], [4.0339, 4.3121, 3.870007], [-0.278227, 0.0, 6.110506], [3.060227, 2.782, 6.110506], [0.0, 0.0, 0.0], [2.782, 2.782, 0.0], [0.0, 0.0, 4.073671], [2.782, 2.782, 4.073671], [2.782, 0.0, 2.036835], [0.0, 2.782, 2.036835], [2.782, 0.0, 6.110506], [0.0, 2.782, 6.110506]]}, "structure_after_relaxing_A": {"symbols": ["O", "O", "O", "O", "O", "O", "O", "O", "O", "O", "O", "O", "Zr", "Ti", "Ti", "Zr", "Sr", "Pb", "Sr", "Pb"], "cell": [[5.564, 0.0, 0.0], [0.0, 5.564, 0.0], [0.005672, -0.017534, 8.232665]], "positions": [[1.193916, 1.670206, 8.209592], [3.852048, 1.1603, 0.028392], [1.717624, 4.386166, 8.204273], [4.375756, 3.87626, 0.023073], [0.038288, -0.023019, 2.112059], [2.732088, 2.788709, 2.004387], [1.62481, 1.061314, 4.132533], [4.472442, 1.58509, 4.082967], [1.09723, 3.961376, 4.149698], [3.944862, 4.485152, 4.100132], [5.531384, 0.005484, 6.120606], [2.837584, 2.757757, 6.228278], [-0.0, 0.0, 0.0], [2.782, 2.782, -0.0], [0.002836, -0.008767, 4.116333], [2.784836, 2.773233, 4.116333], [2.782461, -0.006573, 2.058421], [0.025077, 2.788619, 2.057981], [2.787211, -0.010961, 6.174244], [-0.019405, 2.757847, 6.174684]]}}], "superlattice": {"thicknesses_A": {"K₀.₅Na₀.₅TaO₃": 21.9, "Sr₀.₅Pb₀.₅Zr₀.₅Ti₀.₅O₃": 26.8}, "atoms_held": [1, 3, 6, 8, 11, 14, 17, 20, 23, 26, 29, 31, 34, 36, 39, 42, 45, 48, 51, 53, 56, 59, 63, 66, 70, 73, 76, 79, 82, 85, 89, 92, 95, 98, 102, 105, 108, 111, 115, 118], "structure_before_relaxing_A": {"symbols": ["O", "O", "O", "O", "O", "O", "O", "O", "O", "O", "O", "O", "O", "O", "O", "O", "O", "O", "O", "O", "O", "O", "O", "O", "O", "O", "O", "O", "O", "O", "O", "O", "O", "Ta", "Ta", "Ta", "Ta", "Ta", "Ta", "Ta", "Ta", "Ta", "Ta", "Ta", "K", "K", "K", "Na", "Na", "Na", "K", "K", "Na", "Na", "Na", "O", "O", "O", "O", "O", "O", "O", "O", "O", "O", "O", "O", "O", "O", "O", "O", "O", "O", "O", "O", "O", "O", "O", "O", "O", "O", "O", "O", "O", "O", "O", "O", "O", "O", "O", "O", "O", "O", "O", "Zr", "Zr", "Zr", "Ti", "Ti", "Ti", "Ti", "Ti", "Ti", "Ti", "Zr", "Zr", "Zr", "Sr", "Sr", "Sr", "Pb", "Pb", "Pb", "Sr", "Sr", "Sr", "Sr", "Pb", "Pb", "Pb"], "cell": [[5.564, 0.0, 0.0], [0.0, 5.564, 0.0], [0.018434, -0.056986, 48.627228]], "positions": [[1.355969, 1.387482, 48.568525], [1.337535, 1.444467, 7.894413], [1.337535, 1.444467, 15.847528], [4.143734, 1.361747, 7.955506], [4.143734, 1.361747, 15.908621], [1.4387, 4.145268, 48.624836], [1.420266, 4.202253, 7.950724], [1.420266, 4.202253, 15.903839], [4.226465, 4.119533, 8.011818], [4.226465, 4.119533, 15.964933], [0.034912, 0.046565, 1.988279], [0.034912, 0.046565, 9.941394], [0.034912, 0.046565, 17.894509], [2.731397, 2.749772, 1.988279], [2.731397, 2.749772, 9.941394], [2.731397, 2.749772, 17.894509], [1.337535, 1.444467, 4.03526], [1.337535, 1.444467, 11.988375], [1.337535, 1.444467, 19.94149], [4.143734, 1.361747, 3.974166], [4.143734, 1.361747, 11.927281], [4.143734, 1.361747, 19.880396], [1.420266, 4.202253, 3.978949], [1.420266, 4.202253, 11.932064], [1.420266, 4.202253, 19.885179], [4.226465, 4.119533, 3.917855], [4.226465, 4.119533, 11.87097], [4.226465, 4.119533, 19.824085], [5.529088, 5.517435, 5.964837], [5.529088, 5.517435, 13.917952], [2.832603, 2.814228, 5.964837], [2.832603, 2.814228, 13.917952], [2.832603, 2.814228, 21.871067], [0.0, 0.0, -0.0], [5.564, 0.0, 7.953115], [5.564, 0.0, 15.90623], [2.782, 2.782, 7.953115], [2.782, 2.782, 15.90623], [5.564, 0.0, 3.976558], [5.564, 0.0, 11.929673], [5.564, 0.0, 19.882788], [2.782, 2.782, 3.976558], [2.782, 2.782, 11.929673], [2.782, 2.782, 19.882788], [2.785538, 5.560093, 1.988279], [2.785538, -0.003907, 9.941394], [2.785538, -0.003907, 17.894509], [0.006404, 2.775619, 1.988279], [0.006404, 2.775619, 9.941394], [5.570404, 2.775619, 17.894509], [2.778462, 0.003907, 5.964837], [2.778462, 0.003907, 13.917952], [5.557596, 2.788381, 5.964837], [5.557596, 2.788381, 13.917952], [5.557596, 2.788381, 21.871067], [1.189662, 1.683357, 23.906159], [1.195334, 1.665823, 32.138824], [1.201006, 1.648289, 40.371489], [3.853466, 1.155917, 23.957624], [3.859138, 1.138383, 32.190289], [3.86481, 1.120849, 40.422954], [3.852048, 1.1603, 0.028392], [1.71337, 4.399317, 23.90084], [1.719042, 4.381783, 32.133505], [1.724714, 4.364249, 40.36617], [4.377174, 3.871877, 23.952305], [4.382846, 3.854343, 32.18497], [4.388518, 3.836809, 40.417635], [4.375756, 3.87626, 0.023073], [0.039706, -0.027402, 26.041291], [0.045378, 5.519064, 34.273956], [0.05105, 5.50153, 42.506621], [2.733506, 2.784326, 25.933619], [2.739178, 2.766792, 34.166284], [2.74485, 2.749258, 42.398949], [1.626228, 1.056931, 28.061765], [1.6319, 1.039397, 36.29443], [1.637572, 1.021863, 44.527095], [4.47386, 1.580707, 28.012199], [4.479532, 1.563173, 36.244864], [4.485204, 1.545639, 44.477529], [1.098648, 3.956993, 28.07893], [1.10432, 3.939459, 36.311595], [1.109992, 3.921925, 44.54426], [3.94628, 4.480769, 28.029364], [3.951952, 4.463235, 36.262029], [3.957624, 4.445701, 44.494694], [5.52713, 0.018635, 21.817173], [5.532802, 0.001101, 30.049838], [5.538474, -0.016433, 38.282503], [5.544146, -0.033967, 46.515168], [2.839002, 2.753374, 30.15751], [2.844674, 2.73584, 38.390175], [2.850346, 2.718306, 46.62284], [5.565418, -0.004383, 23.929232], [5.57109, -0.021917, 32.161897], [5.576762, -0.039451, 40.394562], [2.783418, 2.777617, 23.929232], [2.78909, 2.760083, 32.161897], [2.794762, 2.742549, 40.394562], [2.782, 2.782, -0.0], [5.568254, -0.01315, 28.045565], [5.573926, -0.030684, 36.27823], [5.579598, -0.048218, 44.510895], [2.786254, 2.76885, 28.045565], [2.791926, 2.751316, 36.27823], [2.797598, 2.733782, 44.510895], [2.783879, -0.010956, 25.987653], [2.789551, -0.02849, 34.220318], [2.795223, -0.046024, 42.452983], [0.026495, 2.784236, 25.987213], [0.032167, 2.766702, 34.219878], [0.037839, 2.749168, 42.452543], [2.782957, 0.00219, 21.870811], [2.788629, -0.015344, 30.103476], [2.794301, -0.032878, 38.336141], [2.799973, -0.050412, 46.568806], [5.546013, 2.753464, 30.103916], [5.551685, 2.73593, 38.336581], [5.557357, 2.718396, 46.569246]]}, "structure_after_relaxing_A": {"symbols": ["O", "O", "O", "O", "O", "O", "O", "O", "O", "O", "O", "O", "O", "O", "O", "O", "O", "O", "O", "O", "O", "O", "O", "O", "O", "O", "O", "O", "O", "O", "O", "O", "O", "Ta", "Ta", "Ta", "Ta", "Ta", "Ta", "Ta", "Ta", "Ta", "Ta", "Ta", "K", "K", "K", "Na", "Na", "Na", "K", "K", "Na", "Na", "Na", "O", "O", "O", "O", "O", "O", "O", "O", "O", "O", "O", "O", "O", "O", "O", "O", "O", "O", "O", "O", "O", "O", "O", "O", "O", "O", "O", "O", "O", "O", "O", "O", "O", "O", "O", "O", "O", "O", "O", "Zr", "Zr", "Zr", "Ti", "Ti", "Ti", "Ti", "Ti", "Ti", "Ti", "Zr", "Zr", "Zr", "Sr", "Sr", "Sr", "Pb", "Pb", "Pb", "Sr", "Sr", "Sr", "Sr", "Pb", "Pb", "Pb"], "cell": [[5.564, 0.0, 0.0], [0.0, 5.564, 0.0], [0.018434, -0.056986, 48.627228]], "positions": [[1.378229, 1.374931, 48.528094], [1.337535, 1.444467, 7.894413], [1.331443, 1.447814, 15.812893], [4.143734, 1.361747, 7.955506], [4.140309, 1.362858, 15.913992], [1.464401, 4.15586, 48.545028], [1.420266, 4.202253, 7.950724], [1.415987, 4.205773, 15.906537], [4.226465, 4.119533, 8.011818], [4.226937, 4.119376, 15.998007], [0.023722, 0.032763, 1.966688], [0.034912, 0.046565, 9.941394], [0.069558, 0.112122, 17.895858], [2.745447, 2.763361, 1.962801], [2.731397, 2.749772, 9.941394], [2.662592, 2.718086, 17.902281], [1.319758, 1.460794, 4.007817], [1.337535, 1.444467, 11.988375], [1.264136, 1.51328, 20.064023], [4.127547, 1.344649, 3.958612], [4.143734, 1.361747, 11.927281], [4.011001, 1.204296, 19.926251], [1.432251, 4.219489, 3.960136], [1.420266, 4.202253, 11.932064], [1.577801, 4.338608, 19.941867], [4.242781, 4.108111, 3.913995], [4.226465, 4.119533, 11.87097], [4.365169, 3.978325, 19.703793], [5.533357, 5.521603, 5.957314], [5.529088, 5.517435, 13.917952], [2.824321, 2.811608, 5.955838], [2.832603, 2.814228, 13.917952], [2.93952, 2.881365, 21.858505], [0.007446, 0.021838, 0.006726], [5.564, 0.0, 7.953115], [5.566833, 0.001917, 15.899275], [2.782, 2.782, 7.953115], [2.777204, 2.777238, 15.922948], [5.56828, 0.004739, 3.979693], [5.564, 0.0, 11.929673], [5.557107, -0.011891, 19.876881], [2.788513, 2.78666, 3.944058], [2.782, 2.782, 11.929673], [2.796152, 2.790117, 19.928577], [2.788755, 5.5663, 1.949478], [2.785538, -0.003907, 9.941394], [2.79464, -0.015318, 17.870348], [0.020037, 2.80288, 1.961319], [0.006404, 2.775619, 9.941394], [5.592659, 2.747576, 17.840064], [2.779002, 0.006053, 5.957313], [2.778462, 0.003907, 13.917952], [5.564515, 2.793812, 5.953046], [5.557596, 2.788381, 13.917952], [5.507461, 2.836788, 22.000554], [1.216499, 1.651717, 23.703969], [1.195334, 1.665823, 32.138824], [1.199092, 1.648047, 40.377523], [3.864249, 1.1885, 23.950954], [3.859138, 1.138383, 32.190289], [3.863731, 1.116712, 40.427103], [4.112706, 1.336725, -0.079872], [1.676013, 4.377413, 23.927973], [1.719042, 4.381783, 32.133505], [1.724248, 4.363291, 40.384802], [4.314199, 3.920213, 24.054907], [4.382846, 3.854343, 32.18497], [4.387475, 3.8378, 40.435153], [4.2196, 4.110998, -0.01986], [0.09019, 0.064559, 26.034819], [0.045378, 5.519064, 34.273956], [0.051719, 5.529497, 42.531666], [2.647121, 2.699323, 25.916551], [2.739178, 2.766792, 34.166284], [2.751426, 2.728601, 42.417623], [1.635626, 1.042274, 28.108882], [1.6319, 1.039397, 36.29443], [1.642965, 1.010129, 44.57578], [4.474757, 1.575357, 28.012662], [4.479532, 1.563173, 36.244864], [4.49645, 1.544843, 44.533256], [1.099139, 3.949598, 28.045789], [1.10432, 3.939459, 36.311595], [1.100541, 3.911542, 44.545989], [3.956954, 4.463025, 27.968615], [3.951952, 4.463235, 36.262029], [3.960191, 4.45041, 44.515096], [5.433588, -0.162918, 21.82794], [5.514347, -0.037771, 30.044886], [5.538474, -0.016433, 38.282503], [5.552324, -0.093309, 46.586015], [2.850439, 2.775587, 30.148738], [2.844674, 2.73584, 38.390175], [2.832442, 2.756383, 46.633437], [5.553371, 0.002312, 23.931159], [5.57109, -0.021917, 32.161897], [5.576929, -0.041288, 40.400893], [2.770049, 2.783952, 23.937111], [2.78909, 2.760083, 32.161897], [2.795395, 2.738265, 40.412274], [2.792971, 2.80413, 0.042361], [5.5774, -0.012121, 28.035403], [5.573926, -0.030684, 36.27823], [5.584055, -0.047121, 44.525645], [2.782809, 2.756769, 28.038905], [2.791926, 2.751316, 36.27823], [2.802075, 2.733097, 44.551802], [2.78841, -0.023606, 25.973273], [2.789551, -0.02849, 34.220318], [2.796074, -0.048741, 42.474919], [0.036312, 2.754286, 25.946277], [0.032167, 2.766702, 34.219878], [0.036082, 2.734704, 42.477841], [2.740384, 0.047319, 21.972101], [2.800453, -0.028532, 30.101435], [2.794301, -0.032878, 38.336141], [2.809437, -0.046886, 46.638422], [5.542202, 2.767853, 30.090957], [5.551685, 2.73593, 38.336581], [5.580009, 2.763465, 46.615828]]}}, "run_times": ["r²SCAN relaxation of a strained layer in the DFT code, 4 runs (20 atoms): 30 to 158 s each on 16 vCPUs (AMD EPYC, Intel Xeon).", "r²SCAN bands and permittivity of a strained layer in the DFT code, 2 runs (20 atoms): 143 to 179 s each on 16 vCPUs (Intel Xeon).", "r²SCAN, HSE06, dielectric-dependent hybrid and spin–orbit levels of a strained layer in the DFT code, 2 runs (20 atoms): 195 to 214 s each on 16 vCPUs (Intel Xeon).", "r²SCAN relaxation of the superlattice (120 atoms): 309 s on 16 vCPUs (Intel Xeon)."]}